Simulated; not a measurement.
{"material": "amorphous SiO₂/largely crystalline HfO₂ with an oxide layer of 50% In and 50% Ti", "family": "dipole layers between amorphous silica and largely crystalline hafnia", "design": {"dopant": "In", "codopant": "Ti", "share": 50}, "added_cations_1e14_per_cm2": {"In": 3.63, "Ti": 3.63}, "method": "Learned potentials made this structure. NEP89 quenched the two films, and PET-MAD relaxed them, and then, with every mass set to 25 u, melted the middle of the stack at 5000 K, held it at 3200 K for 4.5 ps, cooled it to 1400 K in 9 ps and then to 100 K, and relaxed it. r²SCAN at 500 eV (PAW, Γ point, dipole correction) then relaxed it for up to 12 steps, towards 0.12 eV/Å. Atoms tagged 0 stayed where the potentials put them, and those tagged 2 moved as one body. The undoped stacks' and crystalline oxides' values were calculated beforehand in the DFT code, with the same PAW files. A threshold shift is the vacuum step of a blank, which is the same stack with a layer of HfO₂, less this stack's.", "check_against_measurements": "This method missed its check: for six elements, differences between mean shifts were 0.32 V off, where 0.25 was allowed and predicting no change gives 0.44. That supports a large change's direction, and not its size. The other quantities are unchecked. No measured shift was compared for In. Measured with Ti alone, in other stacks: about +0.25 V for 1 nm of its oxide (Maeng et al., Applied Physics Letters 96, 082905, 2010).", "limits": "There is no silicon channel, gate metal or fixed charge, and the layer was put at the interface by hand. The potentials have no explicit long-range electrostatics. PET-MAD's energies favour large dipoles more than r²SCAN's do, so it probably exaggerates differences between layers. The slab's free faces can set its gap. The melt's height is fixed by an assumed volume for each oxide, which the added thickness mostly repeats.", "note": "This is one small glass. Its step scatters from glass to glass by 0.6 to 1.2 V, depending on the layer, so only the mean of many is a prediction. A state's shares are as the DFT code divides it among the atoms, and another division would give other shares.", "zero_of_the_shifts": "The blank only adds HfO₂ to HfO₂, which should shift nothing, yet its vacuum step lies 0.26 ± 0.05 V from that of the stack with no layer, for an unknown cause. So the zero of these shifts is unsure by about that much, and those from the blank were mostly more negative than the measured ones. This layer's mean shift is negative from the blank and positive from the stack with no layer, so the calculation doesn't show which way it moves a threshold.", "threshold_shift_of_all_cells_V": {"mean": -0.048, "standard_error": 0.059, "cells": 126, "mean_from_the_stack_with_no_layer": 0.223}, "r2SCAN": {"vacuum_step_hafnia_less_silica_eV": -2.323, "slab_gap_eV": 2.974, "highest_filled_state_shares": {"O": 0.95, "Si": 0.03, "Hf": 0.0, "In": 0.01, "Ti": 0.0}, "lowest_empty_state_shares": {"O": 0.19, "Si": 0.0, "Hf": 0.04, "In": 0.01, "Ti": 0.76}, "threshold_shift_V": 0.752, "largest_force_left_eV_per_angstrom": 0.105, "dopants": {"In": {"effective_coordination_number": 4.87, "oxygen_bond_angstrom": 2.14, "share_of_its_oxygens_on_Si": 0.3, "share_of_its_oxygens_on_Hf": 0.8}, "Ti": {"effective_coordination_number": 4.45, "oxygen_bond_angstrom": 1.887, "share_of_its_oxygens_on_Si": 0.11, "share_of_its_oxygens_on_Hf": 0.83}}, "Si_O_Si_bridges": 44, "oxygens_on_one_Si": 8, "O_O_bonds": 0}, "structure_from_the_learned_potentials": {"cell_angstrom": [10.5, 10.5, 29.0], "elements": "O Si Si O O Si Si O O Si O O O O O O Si Si O O O O O Si O O O O O Si O O Si Si Si O O O O O Si O Si O O Si O Si O O O O O O Si Si Si O Si O Si O O O O O Si Si Si O O O O O O O Hf O O Hf Hf O Hf O Hf O O Hf O O O Hf O O Hf O Hf O O Hf O O O O Hf O O O Hf Hf O O O Hf O Hf O Hf O O O Hf O Hf O Hf O O O Hf O O Hf O O Hf O Hf O O O Hf O O In In Ti O O Ti O O O O O O In Ti O O O Ti O O O In", "tags": "0111011010010010000011001111000001011000110100110100011000110100110110001221211212112121121222211112112222122112222121112112211212111221221121221111111111111111111111", "positions_angstrom": [[3.617, 1.126, 7.364], [0.398, 1.298, 11.434], [8.014, 0.991, 11.883], [8.02, 0.878, 10.239], [2.63, 7.328, 5.537], [4.183, 7.866, 12.599], [3.162, 2.118, 11.512], [6.095, 4.151, 5.774], [9.228, 6.232, 17.018], [1.507, 3.139, 6.16], [9.418, 0.23, 5.991], [1.885, 8.284, 9.947], [2.141, 4.634, 5.921], [0.182, 6.115, 5.983], [6.267, 3.069, 10.118], [10.441, 2.784, 5.828], [6.279, 2.517, 5.964], [1.749, 6.162, 6.313], [7.219, 9.412, 6.842], [8.988, 1.961, 7.914], [3.485, 1.186, 12.846], [9.522, 1.582, 12.246], [2.459, 2.173, 5.263], [8.832, 9.543, 6.944], [3.691, 6.672, 13.65], [4.927, 7.374, 11.265], [6.882, 6.377, 9.93], [2.92, 8.779, 12.265], [9.32, 8.074, 6.547], [2.61, 7.685, 8.633], [4.846, 8.746, 6.304], [6.202, 2.205, 7.563], [6.778, 5.261, 6.765], [9.531, 7.153, 11.893], [9.443, 6.507, 6.919], [0.065, 1.365, 9.845], [6.808, 2.0, 12.343], [1.699, 2.822, 7.755], [9.465, 6.393, 8.55], [7.808, 2.2, 5.512], [1.528, 8.784, 11.45], [6.477, 4.626, 12.386], [3.26, 8.761, 6.08], [0.545, 7.677, 12.153], [5.09, 1.649, 5.248], [9.194, 1.832, 6.289], [3.131, 1.624, 9.923], [2.863, 1.717, 14.28], [9.324, 9.931, 8.442], [9.288, 5.71, 11.09], [3.969, 6.852, 8.946], [2.619, 8.9, 7.558], [6.53, 4.688, 8.264], [0.917, 10.255, 11.621], [5.983, 3.269, 11.708], [3.077, 2.262, 8.391], [6.088, 8.315, 7.21], [6.265, 6.781, 6.72], [8.514, 6.562, 9.887], [1.556, 2.414, 11.74], [3.602, 1.123, 5.733], [4.32, 3.244, 11.692], [8.343, 5.433, 6.42], [1.749, 6.509, 7.921], [7.845, 10.062, 12.545], [8.703, 7.08, 13.273], [5.746, 3.326, 8.641], [9.193, 0.905, 9.133], [5.429, 7.151, 9.759], [5.972, 8.356, 8.843], [3.092, 10.142, 5.23], [4.138, 3.494, 8.491], [5.257, 8.556, 13.584], [0.193, 7.849, 21.746], [0.242, 9.6, 23.701], [9.093, 0.59, 18.914], [1.607, 9.599, 22.226], [1.444, 7.638, 17.943], [1.289, 1.222, 14.306], [6.856, 2.592, 22.245], [0.199, 7.817, 19.603], [5.445, 0.847, 21.756], [10.024, 4.34, 16.379], [3.82, 8.167, 18.701], [9.448, 4.343, 23.337], [0.713, 5.862, 15.449], [8.3, 9.596, 23.766], [0.217, 4.508, 19.62], [1.568, 0.747, 17.926], [7.968, 4.342, 21.958], [4.14, 2.57, 19.592], [6.856, 6.093, 22.244], [3.043, 9.597, 23.761], [8.302, 6.096, 23.766], [1.607, 2.598, 22.224], [6.256, 9.572, 20.122], [5.558, 7.71, 19.629], [6.734, 4.626, 17.939], [6.798, 10.131, 15.665], [6.859, 9.594, 22.24], [1.214, 9.56, 20.09], [1.276, 9.445, 16.1], [5.486, 2.592, 23.717], [5.441, 4.342, 21.758], [1.606, 6.099, 22.226], [2.722, 7.849, 21.942], [6.931, 7.545, 18.134], [7.971, 7.844, 21.953], [9.446, 7.845, 23.336], [5.432, 4.2, 19.582], [6.754, 5.992, 20.131], [5.442, 7.838, 21.758], [8.301, 2.592, 23.77], [9.448, 0.845, 23.335], [5.487, 6.09, 23.717], [2.868, 9.491, 17.43], [0.191, 4.347, 21.745], [5.548, 0.96, 19.578], [9.638, 8.664, 18.098], [3.456, 1.035, 15.668], [0.243, 2.598, 23.702], [4.947, 7.367, 15.264], [4.396, 9.101, 16.203], [4.189, 4.346, 23.339], [5.486, 9.594, 23.707], [2.894, 6.166, 18.28], [1.463, 6.201, 20.093], [2.725, 0.846, 21.94], [9.417, 3.958, 18.28], [4.19, 7.845, 23.339], [4.295, 5.901, 19.659], [6.883, 7.15, 15.117], [0.325, 0.814, 19.593], [2.72, 4.351, 21.942], [0.242, 6.096, 23.703], [8.353, 10.145, 17.199], [0.196, 0.852, 21.744], [4.191, 0.845, 23.337], [3.01, 3.333, 14.389], [4.234, 4.116, 17.583], [7.973, 0.844, 21.95], [10.494, 7.765, 16.325], [3.044, 2.597, 23.753], [3.044, 6.099, 23.758], [7.454, 5.421, 13.966], [7.579, 8.854, 14.081], [7.953, 6.06, 18.404], [0.962, 2.8, 16.445], [1.629, 4.589, 18.156], [5.72, 3.97, 16.448], [5.422, 5.149, 15.179], [8.475, 4.173, 15.242], [9.392, 6.229, 19.686], [3.396, 6.456, 16.356], [5.768, 2.269, 15.918], [6.63, 0.641, 17.886], [2.696, 2.614, 17.954], [5.382, 0.511, 16.378], [9.474, 0.915, 16.19], [1.11, 2.652, 20.02], [8.848, 8.0, 10.648], [0.729, 0.941, 15.993], [4.172, 0.45, 18.09], [6.652, 2.597, 20.121], [9.072, 8.858, 15.61], [2.601, 5.231, 14.772]]}, "structure_after_r2SCAN": {"cell_angstrom": [10.5, 10.5, 29.0], "elements": "O Si Si O O Si Si O O Si O O O O O O Si Si O O O O O Si O O O O O Si O O Si Si Si O O O O O Si O Si O O Si O Si O O O O O O Si Si Si O Si O Si O O O O O Si Si Si O O O O O O O Hf O O Hf Hf O Hf O Hf O O Hf O O O Hf O O Hf O Hf O O Hf O O O O Hf O O O Hf Hf O O O Hf O Hf O Hf O O O Hf O Hf O Hf O O O Hf O O Hf O O Hf O Hf O O O Hf O O In In Ti O O Ti O O O O O O In Ti O O O Ti O O O In", "tags": "0111011010010010000011001111000001011000110100110100011000110100110110001221211212112121121222211112112222122112222121112112211212111221221121221111111111111111111111", "positions_angstrom": [[3.617, 1.126, 7.364], [0.378, 1.216, 11.455], [7.99, 0.911, 11.884], [8.01, 0.855, 10.239], [2.63, 7.328, 5.537], [4.177, 7.737, 12.597], [3.14, 2.036, 11.51], [6.095, 4.151, 5.774], [9.134, 5.896, 16.92], [1.507, 3.139, 6.16], [9.418, 0.23, 5.991], [1.895, 8.265, 9.956], [2.141, 4.634, 5.921], [0.182, 6.115, 5.983], [6.239, 3.029, 10.117], [10.441, 2.784, 5.828], [6.279, 2.517, 5.964], [1.749, 6.162, 6.313], [7.219, 9.412, 6.842], [8.988, 1.961, 7.914], [3.462, 1.041, 12.797], [9.502, 1.484, 12.272], [2.459, 2.173, 5.263], [8.832, 9.543, 6.944], [3.678, 6.506, 13.606], [4.927, 7.304, 11.254], [6.892, 6.371, 9.92], [2.925, 8.681, 12.304], [9.32, 8.074, 6.547], [2.61, 7.685, 8.633], [4.846, 8.746, 6.304], [6.202, 2.205, 7.563], [6.778, 5.261, 6.765], [9.574, 7.04, 11.883], [9.443, 6.507, 6.919], [0.057, 1.324, 9.87], [6.782, 1.923, 12.34], [1.699, 2.822, 7.755], [9.465, 6.393, 8.55], [7.808, 2.2, 5.512], [1.544, 8.714, 11.468], [6.452, 4.551, 12.365], [3.26, 8.761, 6.08], [0.581, 7.573, 12.144], [5.09, 1.649, 5.248], [9.194, 1.832, 6.289], [3.11, 1.608, 9.915], [2.813, 1.499, 14.241], [9.324, 9.931, 8.442], [9.305, 5.627, 11.05], [3.969, 6.852, 8.946], [2.619, 8.9, 7.558], [6.53, 4.688, 8.264], [0.914, 10.176, 11.633], [5.958, 3.187, 11.705], [3.077, 2.262, 8.391], [6.088, 8.315, 7.21], [6.265, 6.781, 6.72], [8.52, 6.523, 9.883], [1.539, 2.333, 11.776], [3.602, 1.123, 5.733], [4.297, 3.155, 11.738], [8.343, 5.433, 6.42], [1.749, 6.509, 7.921], [7.791, 9.98, 12.537], [8.764, 6.929, 13.272], [5.746, 3.326, 8.641], [9.186, 0.899, 9.132], [5.434, 7.136, 9.742], [5.972, 8.356, 8.843], [3.092, 10.142, 5.23], [4.138, 3.494, 8.491], [5.266, 8.37, 13.604], [0.039, 7.471, 21.668], [0.087, 9.222, 23.623], [9.002, 0.266, 18.866], [1.453, 9.221, 22.148], [1.318, 7.294, 17.862], [1.249, 0.963, 14.224], [6.702, 2.214, 22.167], [0.068, 7.456, 19.515], [5.291, 0.469, 21.678], [10.032, 4.024, 16.283], [3.697, 7.805, 18.66], [9.294, 3.965, 23.259], [0.687, 5.585, 15.386], [8.146, 9.218, 23.689], [0.088, 4.143, 19.525], [1.476, 0.355, 17.849], [7.813, 3.964, 21.88], [4.025, 2.225, 19.465], [6.702, 5.715, 22.166], [2.889, 9.219, 23.683], [8.148, 5.718, 23.688], [1.453, 2.22, 22.146], [6.148, 9.187, 20.042], [5.442, 7.329, 19.544], [6.62, 4.237, 17.853], [6.731, 9.852, 15.618], [6.705, 9.216, 22.162], [1.087, 9.182, 20.025], [1.215, 9.103, 16.0], [5.332, 2.214, 23.639], [5.286, 3.964, 21.68], [1.452, 5.721, 22.148], [2.568, 7.471, 21.864], [6.735, 7.102, 17.996], [7.817, 7.466, 21.875], [9.292, 7.467, 23.258], [5.316, 3.836, 19.499], [6.638, 5.621, 20.054], [5.288, 7.46, 21.68], [8.147, 2.214, 23.692], [9.294, 0.468, 23.257], [5.333, 5.712, 23.639], [2.769, 9.118, 17.375], [0.037, 3.969, 21.667], [5.434, 0.586, 19.503], [9.5, 8.322, 18.026], [3.378, 0.778, 15.62], [0.089, 2.22, 23.624], [4.96, 7.101, 15.238], [4.332, 8.817, 16.168], [4.035, 3.968, 23.261], [5.332, 9.216, 23.63], [2.782, 5.817, 18.203], [1.332, 5.841, 20.014], [2.57, 0.468, 21.862], [9.314, 3.623, 18.157], [4.035, 7.467, 23.261], [4.175, 5.536, 19.587], [6.886, 6.901, 15.044], [0.244, 0.451, 19.509], [2.566, 3.973, 21.865], [0.088, 5.718, 23.625], [8.286, 9.872, 17.126], [0.041, 0.474, 21.667], [4.037, 0.467, 23.259], [2.959, 3.106, 14.44], [4.082, 3.84, 17.508], [7.819, 0.467, 21.872], [10.385, 7.452, 16.239], [2.89, 2.219, 23.675], [2.89, 5.721, 23.68], [7.516, 5.219, 13.926], [7.536, 8.66, 13.992], [7.843, 5.676, 18.287], [0.926, 2.426, 16.399], [1.475, 4.27, 18.046], [5.554, 3.668, 16.375], [5.381, 4.905, 15.135], [8.58, 3.884, 15.054], [9.264, 5.865, 19.583], [3.361, 6.216, 16.316], [5.688, 1.963, 15.895], [6.536, 0.307, 17.838], [2.608, 2.259, 17.808], [5.288, 0.192, 16.332], [9.421, 0.639, 16.131], [0.989, 2.296, 19.947], [8.873, 7.931, 10.688], [0.673, 0.583, 15.892], [4.063, 0.091, 18.036], [6.518, 2.233, 20.052], [9.008, 8.614, 15.545], [2.592, 5.044, 14.686]]}, "run_times": ["melt and quench of 2 cells with the learned potential PET-MAD, 64 runs (166 atoms): 2,006 to 6,057 s each on 4 vCPUs (AMD EPYC, Intel Xeon).", "r²SCAN relaxation, 127 runs (166 atoms): 87 to 971 s each on 16 vCPUs (AMD EPYC, Intel Xeon).", "HSE06 single point, 4 runs (166 atoms): 554 to 1,938 s each on 16 vCPUs (AMD EPYC, Intel Xeon)."]}